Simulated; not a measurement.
{"formula": "OsB2", "space_group": "Pmmn", "property": "relaxed structure and ground state", "method": {"name": "RPBE", "program": "dft", "in_general": "The crystal is relaxed with density functional theory in a plane-wave PAW code, using RPBE, a GGA functional, with spin. DFT starts from a learned potential's guess (PET-MAD or PET-OMat) where that lies near the starting structure, and from the starting structure too where the guess goes far. A few collinear magnetic orders are tried wherever a moment survives, and the relaxation keeps the starting symmetry unless such an order lowers it. All this is at 0 K, for perfectly ordered crystals, without zero-point energy, spin–orbit coupling, a Hubbard U or long-range dispersion forces."}, "values": {"volume_Å3_per_atom": 9.36, "density_g_per_cm3": 12.53, "formation_energy_eV_per_atom": -0.211, "band_gap_eV": 0.0, "magnetic_order": "none"}, "structure": {"origin_choice": 2, "cell": {"a": 2.899, "b": 4.716, "c": 4.105}, "sites": [["Os", "2a", 0.25, 0.25, 0.1554], ["B", "4e", 0.25, 0.0558, 0.6381]], "relaxed_in": "RPBE", "starting_structure": "a measured one from the Crystallography Open Database", "before_relaxation": {"space_group": "Pmmn", "origin_choice": 2, "cell": {"a": 2.872, "b": 4.684, "c": 4.076}, "sites": [["Os", "2a", 0.25, 0.25, 0.1535], ["B", "4e", 0.25, 0.058, 0.632]]}}, "measured": ["Measured at an unlisted temperature: a = 2.872 Å, b = 4.684 Å and c = 4.076 Å (Acta Chemica Scandinavica, 1963; COD 1510804). The relaxed volume is 2.4% larger. In the measured cell, the relaxed fractional coordinates put every atom within 0.03 Å of its measured place."], "notes_on_the_results": {"notes": ["Relaxed OsB₂: space group Pmmn, 6 atoms in the primitive cell, 9.36 Å³ per atom, 12.53 g/cm³", "Neighbours: Os has 8 B (2 at 2.18, 4 at 2.21 and 2 at 2.31 Å) and 6 Os (2 at 2.90 and 4 at 3.05 Å). B has 3 B (1 at 1.83 and 2 at 1.91 Å) and 4 Os (1 at 2.18, 2 at 2.21 and 1 at 2.31 Å).", "Formation energy: −0.211 eV per atom, from hcp Os (space group P6_3/mmc) and α-rhombohedral B (space group R-3m).", "Magnetism: no moments. No lower state came from starting with parallel spins.", "Band gap (RPBE): none, so it is a metal. The density of states at the Fermi level, averaged over about 0.1 eV, is 0.21 per eV per atom."]}, "run_times": {"this_calculation": ["RPBE single point, 5 runs (6 atoms): from 3 s (540 k-points, light settings) to 6 s (1,584 k-points) on 4 vCPUs (AMD EPYC), summing to 23 s.", "RPBE relaxation (6 atoms, 672 k-points, 6 steps): 8 s on 4 vCPUs (AMD EPYC).", "RPBE relaxation (6 atoms, 1,584 k-points, 4 steps): 6 s on 16 vCPUs (AMD EPYC).", "RPBE single point with band energies (6 atoms, 756 k-points, bands at 584 k-points): 7 s on 4 vCPUs (AMD EPYC).", "Together these used 4.1 vCPU-minutes."]}}